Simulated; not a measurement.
{"material": "amorphous SiO₂/largely crystalline HfO₂ with an oxide layer of 75% P and 25% Li", "family": "dipole layers between amorphous silica and largely crystalline hafnia", "design": {"dopant": "Li", "codopant": "P", "share": 75}, "added_cations_1e14_per_cm2": {"Li": 1.81, "P": 5.44}, "method": "Learned potentials made this structure. NEP89 quenched the two films, and PET-MAD relaxed them, and then, with every mass set to 25 u, melted the middle of the stack at 5000 K, held it at 3200 K for 4.5 ps, cooled it to 1400 K in 9 ps and then to 100 K, and relaxed it. r²SCAN at 500 eV (PAW, Γ point, dipole correction) then relaxed it for up to 12 steps, towards 0.12 eV/Å. Atoms tagged 0 stayed where the potentials put them, and those tagged 2 moved as one body. The undoped stacks' and crystalline oxides' values were calculated beforehand in the DFT code, with the same PAW files. A threshold shift is the vacuum step of a blank, which is the same stack with a layer of HfO₂, less this stack's. In trials with P alone, no chain of bonds joined the silica to the hafnia in 3 of 16 cells. The shift of such a cell is that of two separate faces with the oxide between them, and not of a bonded gate stack.", "check_against_measurements": "This method missed its check: for six elements, differences between mean shifts were 0.32 V off, where 0.25 was allowed and predicting no change gives 0.44. That supports a large change's direction, and not its size. The other quantities are unchecked. No measured shift was compared for Li. No measured shift was compared for P.", "limits": "There is no silicon channel, gate metal or fixed charge, and the layer was put at the interface by hand. The potentials have no explicit long-range electrostatics. PET-MAD's energies favour large dipoles more than r²SCAN's do, so it probably exaggerates differences between layers. The slab's free faces can set its gap. The melt's height is fixed by an assumed volume for each oxide, which the added thickness mostly repeats.", "note": "This is one small glass. Its step scatters from glass to glass by 0.6 to 1.2 V, depending on the layer, so only the mean of many is a prediction. A state's shares are as the DFT code divides it among the atoms, and another division would give other shares.", "zero_of_the_shifts": "The blank only adds HfO₂ to HfO₂, which should shift nothing, yet its vacuum step lies 0.26 ± 0.05 V from that of the stack with no layer, for an unknown cause. So the zero of these shifts is unsure by about that much, and those from the blank were mostly more negative than the measured ones.", "threshold_shift_of_all_cells_V": {"mean": -0.681, "standard_error": 0.123, "cells": 127, "mean_from_the_stack_with_no_layer": -0.417}, "r2SCAN": {"vacuum_step_hafnia_less_silica_eV": -2.765, "slab_gap_eV": 3.298, "highest_filled_state_shares": {"Si": 0.0, "O": 0.94, "Hf": 0.01, "P": 0.05, "Li": 0.0}, "lowest_empty_state_shares": {"Si": 0.0, "O": 0.4, "Hf": 0.6, "P": 0.0, "Li": 0.0}, "threshold_shift_V": 1.221, "largest_force_left_eV_per_angstrom": 0.413, "dopants": {"Li": {"effective_coordination_number": 2.66, "oxygen_bond_angstrom": 1.896, "share_of_its_oxygens_on_Si": 0.5, "share_of_its_oxygens_on_Hf": 0.17}, "P": {"effective_coordination_number": 3.76, "oxygen_bond_angstrom": 1.537, "share_of_its_oxygens_on_Si": 0.0, "share_of_its_oxygens_on_Hf": 0.67}}, "Si_O_Si_bridges": 48, "oxygens_on_one_Si": 1, "O_O_bonds": 0}, "structure_from_the_learned_potentials": {"cell_angstrom": [10.5, 10.5, 30.0], "elements": "Si O Si Si Si O O O O Si O O Si O O O O O Si O O Si O O Si Si O Si O Si O O O O Si O O Si O Si O O O Si Si O Si Si Si O Si O O O Si O O O O O O O O Si O O O O O Si O O Hf O Hf O O O O O O Hf O O O Hf Hf O Hf O O Hf Hf Hf O O Hf O Hf O O Hf Hf Hf O Hf O O O Hf O O Hf Hf Hf O O O O O O Hf O O Hf O O O O O O O O O O Hf O O Hf Hf O O O O O O O O P Li O O P O O O O O Li P O P P O O P O O", "tags": "000010011100010000011100110110011101101110000110110000111001101111001000221212122212212122222111211121122122221122122121122111222221111112111111111111111111111111111111", "positions_angstrom": [[8.664, 9.329, 6.425], [10.185, 8.838, 6.364], [7.684, 6.596, 6.278], [7.259, 2.282, 8.704], [7.905, 8.932, 11.78], [2.057, 10.131, 6.346], [5.978, 1.662, 7.91], [2.667, 5.604, 11.497], [4.496, 7.452, 12.086], [2.811, 2.391, 9.251], [9.453, 3.037, 5.431], [3.985, 9.291, 7.821], [4.941, 5.082, 6.451], [8.7, 10.34, 11.696], [10.035, 4.465, 7.68], [1.264, 8.725, 8.409], [8.048, 9.364, 7.945], [1.68, 3.224, 8.477], [7.469, 8.053, 8.744], [7.229, 1.521, 17.111], [3.572, 7.31, 9.659], [2.087, 10.067, 12.709], [6.226, 5.941, 5.935], [8.746, 0.332, 5.814], [5.274, 4.364, 9.368], [3.947, 6.42, 10.975], [8.416, 2.32, 7.588], [9.204, 0.811, 10.516], [4.192, 3.179, 9.462], [5.539, 1.998, 6.364], [4.389, 0.881, 6.094], [0.288, 6.242, 12.444], [0.079, 8.082, 10.644], [7.826, 1.35, 9.868], [3.386, 0.126, 7.135], [2.25, 2.122, 10.714], [0.517, 4.976, 10.118], [2.026, 5.938, 6.298], [10.042, 2.077, 11.063], [4.879, 9.037, 11.93], [6.764, 3.714, 9.294], [6.88, 1.986, 5.441], [7.811, 8.13, 5.676], [4.512, 8.522, 9.122], [0.859, 4.606, 8.594], [10.218, 10.482, 9.55], [1.011, 2.215, 11.734], [1.22, 8.806, 6.788], [1.123, 5.142, 11.617], [5.128, 5.354, 10.632], [9.922, 4.499, 6.051], [8.8, 5.603, 5.656], [1.813, 5.718, 7.899], [5.887, 7.891, 8.603], [10.462, 7.808, 12.236], [1.029, 3.709, 12.381], [6.432, 9.183, 12.397], [4.932, 5.23, 8.054], [3.539, 5.602, 5.832], [1.922, 9.815, 10.952], [1.279, 1.018, 12.757], [0.9, 5.006, 5.535], [4.854, 9.492, 10.363], [0.823, 9.309, 9.873], [7.798, 8.206, 10.314], [8.91, 8.029, 12.701], [4.967, 3.49, 6.14], [1.839, 7.519, 6.045], [1.017, 8.766, 13.08], [8.409, 1.913, 6.017], [7.998, 6.759, 7.892], [3.024, 1.074, 8.379], [6.211, 5.141, 23.043], [7.322, 3.391, 22.753], [4.72, 0.127, 20.532], [10.044, 10.388, 22.555], [3.697, 6.361, 15.462], [7.653, 1.642, 24.567], [8.276, 3.466, 18.897], [4.844, 1.638, 24.519], [10.043, 3.384, 22.551], [3.546, 10.388, 24.142], [1.34, 9.668, 18.966], [2.074, 10.387, 22.75], [7.324, 10.393, 22.753], [3.228, 1.034, 15.753], [0.959, 1.638, 23.032], [5.826, 5.093, 20.803], [0.961, 8.638, 23.035], [2.402, 8.639, 24.565], [2.402, 1.641, 24.558], [8.799, 3.388, 24.14], [0.961, 5.137, 23.033], [9.777, 3.341, 20.443], [5.952, 1.774, 20.951], [0.869, 8.346, 20.878], [6.212, 8.642, 23.041], [2.49, 2.954, 15.056], [9.66, 6.801, 20.316], [8.58, 5.116, 20.697], [4.795, 10.391, 22.559], [4.395, 6.852, 20.498], [1.68, 5.096, 19.086], [8.798, 10.39, 24.142], [7.655, 5.139, 24.569], [10.038, 0.071, 20.353], [10.096, 1.639, 24.511], [4.845, 5.14, 24.518], [2.073, 6.888, 22.751], [6.208, 1.641, 23.042], [6.172, 10.438, 19.178], [5.695, 3.019, 18.859], [3.547, 6.887, 24.143], [3.544, 3.388, 24.142], [7.359, 1.629, 19.106], [10.042, 6.887, 22.551], [4.845, 8.638, 24.515], [5.832, 8.569, 20.91], [2.402, 5.138, 24.564], [0.647, 1.659, 20.921], [3.476, 1.619, 20.226], [8.801, 6.889, 24.143], [7.655, 8.645, 24.568], [0.643, 5.026, 20.872], [4.37, 3.348, 20.495], [6.777, 8.932, 17.212], [4.794, 6.889, 22.558], [10.097, 5.136, 24.508], [4.794, 3.388, 22.56], [2.074, 3.39, 22.746], [10.097, 8.634, 24.511], [0.259, 6.405, 18.768], [8.787, 8.832, 20.171], [8.127, 6.775, 18.855], [9.434, 0.814, 18.567], [6.972, 8.476, 19.14], [3.248, 5.124, 20.586], [7.323, 6.892, 22.758], [0.008, 1.894, 17.246], [7.083, 5.132, 19.177], [1.752, 1.13, 17.019], [8.614, 1.55, 20.736], [5.858, 4.796, 17.265], [1.59, 5.257, 14.519], [3.302, 9.023, 20.53], [4.829, 10.327, 16.257], [2.334, 10.351, 14.532], [0.15, 3.479, 15.846], [2.245, 6.285, 15.635], [5.481, 6.549, 15.596], [7.149, 10.379, 15.229], [2.582, 7.252, 19.247], [6.066, 9.438, 15.923], [9.296, 1.073, 15.849], [3.656, 4.075, 18.428], [0.534, 3.411, 18.734], [5.758, 8.284, 15.053], [1.939, 5.014, 16.72], [1.066, 9.037, 15.014], [4.906, 3.643, 17.587], [1.379, 7.442, 15.895], [1.504, 3.998, 15.468], [7.757, 1.321, 15.663], [7.387, 2.35, 14.698], [4.575, 2.632, 16.548], [1.99, 8.601, 19.792], [3.759, 9.915, 12.679], [5.605, 6.9, 18.97]]}, "structure_after_r2SCAN": {"cell_angstrom": [10.5, 10.5, 30.0], "elements": "Si O Si Si Si O O O O Si O O Si O O O O O Si O O Si O O Si Si O Si O Si O O O O Si O O Si O Si O O O Si Si O Si Si Si O Si O O O Si O O O O O O O O Si O O O O O Si O O Hf O Hf O O O O O O Hf O O O Hf Hf O Hf O O Hf Hf Hf O O Hf O Hf O O Hf Hf Hf O Hf O O O Hf O O Hf Hf Hf O O O O O O Hf O O Hf O O O O O O O O O O Hf O O Hf Hf O O O O O O O O P Li O O P O O O O O Li P O P P O O P O O", "tags": "000010011100010000011100110110011101101110000110110000111001101111001000221212122212212122222111211121122122221122122121122111222221111112111111111111111111111111111111", "positions_angstrom": [[8.664, 9.329, 6.425], [10.185, 8.838, 6.364], [7.684, 6.596, 6.278], [7.259, 2.282, 8.704], [7.836, 8.857, 11.801], [2.057, 10.131, 6.346], [5.978, 1.662, 7.91], [2.651, 5.54, 11.481], [4.391, 7.357, 12.165], [2.799, 2.379, 9.255], [9.453, 3.037, 5.431], [3.985, 9.291, 7.821], [4.941, 5.082, 6.451], [8.592, 10.287, 11.742], [10.035, 4.465, 7.68], [1.264, 8.725, 8.409], [8.048, 9.364, 7.945], [1.68, 3.224, 8.477], [7.469, 8.053, 8.744], [6.374, 0.93, 17.512], [3.567, 7.304, 9.663], [1.988, 9.923, 12.74], [6.226, 5.941, 5.935], [8.746, 0.332, 5.814], [5.265, 4.354, 9.362], [3.912, 6.376, 10.949], [8.416, 2.32, 7.588], [9.151, 0.748, 10.566], [4.165, 3.188, 9.491], [5.539, 1.998, 6.364], [4.389, 0.881, 6.094], [0.282, 6.112, 12.489], [0.043, 7.936, 10.601], [7.819, 1.34, 9.872], [3.386, 0.126, 7.135], [2.221, 2.011, 10.691], [0.492, 4.925, 10.127], [2.026, 5.938, 6.298], [10.023, 1.976, 11.148], [4.803, 8.959, 11.996], [6.754, 3.707, 9.298], [6.88, 1.986, 5.441], [7.811, 8.13, 5.676], [4.512, 8.522, 9.122], [0.859, 4.606, 8.594], [10.154, 10.385, 9.621], [1.024, 2.112, 11.751], [1.22, 8.806, 6.788], [1.117, 5.036, 11.618], [5.127, 5.352, 10.63], [9.922, 4.499, 6.051], [8.8, 5.603, 5.656], [1.813, 5.718, 7.899], [5.887, 7.891, 8.603], [10.389, 7.652, 12.185], [1.084, 3.613, 12.377], [6.365, 9.035, 12.471], [4.932, 5.23, 8.054], [3.539, 5.602, 5.832], [1.857, 9.692, 10.992], [1.299, 0.928, 12.79], [0.9, 5.006, 5.535], [4.813, 9.424, 10.432], [0.776, 9.218, 9.886], [7.76, 8.184, 10.319], [8.848, 7.901, 12.659], [4.967, 3.49, 6.14], [1.839, 7.519, 6.045], [0.91, 8.606, 13.044], [8.409, 1.913, 6.017], [7.998, 6.759, 7.892], [3.024, 1.074, 8.379], [5.269, 4.421, 23.447], [6.381, 2.671, 23.157], [3.817, -0.593, 20.925], [9.102, 9.668, 22.959], [2.598, 5.714, 15.077], [6.712, 0.922, 24.971], [7.33, 2.777, 19.373], [3.903, 0.918, 24.923], [9.101, 2.664, 22.955], [2.605, 9.668, 24.546], [0.452, 8.99, 19.395], [1.133, 9.667, 23.154], [6.382, 9.673, 23.157], [2.461, 0.61, 16.089], [0.017, 0.918, 23.436], [4.901, 4.376, 21.206], [0.019, 7.918, 23.439], [1.461, 7.919, 24.968], [1.46, 0.921, 24.962], [7.857, 2.668, 24.544], [0.019, 4.417, 23.437], [8.874, 2.649, 20.841], [5.023, 1.048, 21.364], [-0.049, 7.622, 21.277], [5.27, 7.922, 23.445], [1.513, 2.474, 15.507], [8.737, 6.129, 20.702], [7.688, 4.443, 21.116], [3.853, 9.671, 22.963], [3.47, 6.161, 20.898], [0.768, 4.421, 19.479], [7.856, 9.67, 24.546], [6.714, 4.419, 24.973], [9.115, -0.623, 20.741], [9.155, 0.919, 24.915], [3.903, 4.42, 24.922], [1.131, 6.168, 23.155], [5.267, 0.921, 23.446], [5.263, 9.739, 19.56], [4.698, 2.204, 19.245], [2.606, 6.167, 24.547], [2.603, 2.668, 24.546], [6.458, 0.935, 19.495], [9.1, 6.167, 22.955], [3.903, 7.918, 24.918], [4.932, 7.873, 21.307], [1.46, 4.418, 24.968], [-0.274, 0.951, 21.342], [2.547, 0.891, 20.664], [7.859, 6.168, 24.547], [6.713, 7.924, 24.972], [-0.259, 4.331, 21.273], [3.434, 2.618, 20.897], [5.782, 8.225, 17.516], [3.852, 6.168, 22.962], [9.155, 4.416, 24.912], [3.852, 2.668, 22.963], [1.132, 2.67, 23.15], [9.155, 7.913, 24.915], [-0.67, 5.703, 19.162], [7.861, 8.166, 20.534], [7.209, 6.102, 19.264], [8.574, 0.169, 18.956], [6.032, 7.788, 19.457], [2.337, 4.413, 20.969], [6.381, 6.172, 23.162], [-0.815, 1.182, 17.61], [6.179, 4.47, 19.594], [0.886, 0.378, 17.221], [7.696, 0.831, 21.141], [5.015, 4.116, 17.825], [0.271, 4.656, 14.868], [2.386, 8.297, 20.97], [3.961, 9.827, 16.743], [2.045, 10.054, 14.586], [-0.756, 2.946, 16.486], [1.233, 5.758, 15.63], [4.055, 6.569, 14.23], [6.281, 9.816, 15.655], [1.66, 6.56, 19.641], [5.123, 8.908, 16.275], [8.428, 0.499, 16.21], [2.712, 3.364, 18.768], [-0.336, 2.71, 19.165], [4.739, 7.944, 15.225], [1.144, 4.638, 16.956], [0.819, 8.608, 14.95], [4.024, 2.988, 18.007], [0.54, 7.015, 15.925], [0.52, 3.507, 15.926], [6.885, 0.752, 16.055], [6.515, 1.791, 15.106], [3.769, 2.115, 16.832], [1.079, 7.9, 20.204], [3.662, 9.79, 12.762], [4.672, 6.233, 19.385]]}, "run_times": ["melt and quench of 2 cells with the learned potential PET-MAD, 64 runs (168 atoms): 2,181 to 4,657 s each on 4 vCPUs (AMD EPYC, Intel Xeon).", "r²SCAN relaxation, 128 runs (168 atoms): 106 to 568 s each on 16 vCPUs (AMD EPYC, Intel Xeon).", "HSE06 single point, 4 runs (168 atoms): 390 to 736 s each on 16 vCPUs (AMD EPYC, Intel Xeon)."]}